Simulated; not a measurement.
{"formula": "YZr3Al8", "space_group": "R3m", "property": "plasma frequency and Fermi velocity", "method": {"name": "r²SCAN", "program": "The DFT code and BoltzTraP2 26.3.1", "known_error": "In our tests on 28 metals, its plasma frequencies missed the measured ones by 13% in the median and were mostly too high, most of all in the magnets Fe and FeSn, at 1.7 and 2.6 times the measured."}, "notes": ["BoltzTraP2 interpolated the bands from 290 irreducible k-points. The sums over the Fermi surface are at 300 K, without spin–orbit coupling. The plasma frequency is Drude's, unscreened. All electrons are taken to have one mean free path λ, which isn't calculated. Correlations that make electrons heavier are left out.", "These are the figures of the magnetic order that is given, and can change much with that order."], "caution": "The crystal's structure or ground state is in some doubt; see the notes after the results.", "structure": {"cell": {"a": 5.362, "c": 26.325}, "sites": [["Y", "3a", 0, 0, 0], ["Zr", "3a", 0, 0, 0.1264], ["Zr", "3a", 0, 0, 0.5005], ["Zr", "3a", 0, 0, 0.6232], ["Al", "3a", 0, 0, 0.3122], ["Al", "3a", 0, 0, 0.8128], ["Al", "9b", 0.1663, 0.8337, 0.3976], ["Al", "9b", 0.1676, 0.8324, 0.8945]], "relaxed_in": "r²SCAN", "starting_structure": "a calculated one, made by putting other elements into a structure from the Materials Project or the Crystallography Open Database and relaxing it with the learned potential PET-OMat"}, "values": {"plasma_frequency_eV": 2.07, "rms_fermi_velocity_1e5_m_per_s": 2.56, "resistivity_times_mean_free_path_1e-16_ohm_m2": 33.4, "lowest_plasma_frequency_eV": 2.07, "highest_plasma_frequency_eV": 2.08, "resistivity_times_mean_free_path_along_best_axis_1e-16_ohm_m2": 33.0, "resistivity_times_mean_free_path_along_worst_axis_1e-16_ohm_m2": 34.4, "spin_polarisation_of_current_percent": -24}, "ground_state": {"method": "r²SCAN", "program": "dft", "energy_above_hull_meV_per_atom": 22, "magnetic_order": "ferromagnetic", "kind_of_order_is_decided_in_this_method": false}, "notes_on_the_results": {"notes": ["The plasma frequency is 2.07 eV in the ab plane and 2.08 along c, with a root mean square of 2.07.", "The resistivity times λ is 33.0 × 10⁻¹⁶ Ω m² in the ab plane and 34.4 along c, with a harmonic mean of 33.4.", "The mean plasma frequency is 1.28 eV for the majority spin and 1.63 eV for the minority spin, which add in squares. In these sums the two spins have 0.31 and 0.15 states per eV and atom, with root-mean-square velocities of 1.92 and 3.52 × 10⁵ m/s. With one relaxation time, the current's spin polarisation is 24%, in favour of the minority spin.", "The remaining notes are on the crystal's structure and ground state.", "The magnetic order is undecided, since the lowest states are too close to rank with confidence. DFT often gives a metal weak moments that the real one lacks, so this one's may not be real."]}, "run_times": {"this_property": ["r²SCAN single point with band energies, 5 runs (12 atoms, 500 k-points, spin-polarised): from 19 s (bands at 48 k-points) to 40 s (bands at 320 k-points) on 16 vCPUs (AMD EPYC), summing to 2.5 min.", "BoltzTraP2, band interpolation and Boltzmann transport, 3 runs (12 atoms, 10 bands): from 3 s (48 irreducible k-points) to 4 s (290 irreducible k-points) on 4 vCPUs (AMD EPYC), summing to 10 s.", "Together these used 41 vCPU-minutes."]}}